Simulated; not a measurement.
{"material": "amorphous Ti₅₄Zr₃₃Ta₁₃ oxide", "family": "amorphous high-κ oxides", "design": {"base": "Ti", "second": "Ta", "second_percent": 13, "third": "Zr", "third_percent": 33, "fourth": null, "fourth_percent": 0, "nitrogen": 0}, "nominal_atomic_percent": {"O": 67.37, "Ta": 4.24, "Ti": 17.62, "Zr": 10.77}, "method": "One cell of this glass, which learned potentials quenched from the melt and DFT then relaxed. One cell's values scatter about the glass's. Springs kept the hot anions from pairing. So fast a quench leaves more disorder than a real glass has, and the composition may really crystallise or unmix. VASP then calculated the cells in r²SCAN+rVV10 at one k-point, without spin. A cell counts as relaxed if no force is over 0.15 eV/Å. A learned potential proposes how the ions follow a strain or a field, and directions in which it slides are pinned. That can leave one cell's modulus a fifth too high. The moduli are Voigt's averages, an upper bound. Neighbours are counted within 1.32 times the cation's usual distance to its three nearest anions, and their means are over the cations. The mean bond length averages each kind of bond's median. The formation energy is from the elements' crystals and molecules, whose runs had their own cutoff and k-meshes, with no correction. The electrons' responses are plain r²SCAN's. The spectrum is of independent electrons on a finer mesh, with the empty bands raised by HSE06's shift. Tauc's line is fitted where α is 30,000 to 200,000 per cm, and no gap is given where it ends well below the cells' lowest transitions. The index is at 633 nm, from ε∞ in a finite field, with that spectrum's dispersion.", "check_against_measurements": {"summary": "Against measurements on dense films and bulk glasses of oxides and oxynitrides, this method's mean error, and its root-mean-square error in a change, were: density 1% low and 5% (45 cases); Young's modulus 18% low and 21% (29 cases); index 1% high and 3% (34 cases); dielectric constant κ 3% low and 37% (76 cases); Tauc gap 13% low and 23% (31 cases, and 1 with no value). Over amorphous materials of all sorts, they were 1% high and 2% for 50 bond lengths, and 1% high and 13% for 53 coordination numbers. No formation energy or thermal conductivity was compared.", "properties": {"density": {"bar": "met", "least_change_taken_as_resolved": "12%"}, "Young's modulus": {"bar": "missed, with an error in a change of 21% (23% among films), against a bar of 11% and 64% for predicting no change", "least_change_taken_as_resolved": "26%"}, "refractive index": {"bar": "missed, with an error in a change of 4.1% among films, against a bar of 3.5% and 19% for predicting no change", "least_change_taken_as_resolved": "7%"}, "dielectric constant κ": {"bar": "missed, with an error in a change of 37% (45% among films), against a bar of 15% and 90% for predicting no change", "least_change_taken_as_resolved": "57%"}, "Tauc gap": {"bar": "missed, with an error in a change of 23%, against a bar of 9% and 39% for predicting no change", "least_change_taken_as_resolved": "26%"}, "mean bond length": {"bar": "missed, with an error in a change of 2.7% among films, against a bar of 2% and 22% for predicting no change", "least_change_taken_as_resolved": "4%"}, "mean coordination number": {"bar": "missed, with an error in a change of 13% (15% among films), against a bar of 10% and 69% for predicting no change", "least_change_taken_as_resolved": "17%"}}}, "known_limit": "In the comparison with measurements, five of nine films with much La or Zr had a calculated κ of 1.6 to 1.8 times the measured one, though two of LaLuO₃ had a third too little. So a rise in κ that comes from adding either may not be real.", "atoms_in_the_cell": {"O": 68, "Ta": 4, "Ti": 18, "Zr": 11}, "density_g_per_cm3": 5.061, "youngs_modulus_gpa": 124.809, "mean_coordination": 6.091, "mean_bond_length_angstrom": 2.023, "formation_energy_ev_per_atom": -3.382, "static_dielectric_constant": 25.478, "refractive_index": 2.296, "tauc_gap_ev": 4.33, "bulk_modulus_gpa": 100.747, "shear_modulus_gpa": 48.244, "electronic_dielectric_constant": 5.013, "hse06_gap_between_levels_at_gamma_ev": 4.277, "failures": [], "structure_from_the_learned_potential": {"cubic_cell_side_angstrom": 10.657, "positions_angstrom": {"O": [[4.345, 4.222, 10.093], [0.487, 4.35, 0.658], [1.998, 5.342, 2.858], [3.882, 7.928, 9.57], [9.548, 4.623, 6.29], [10.438, 3.37, 8.45], [2.454, 8.57, 2.321], [7.165, 8.038, 3.528], [9.046, 2.34, 5.364], [5.905, 7.037, 5.704], [7.85, 5.906, 2.51], [0.836, 9.212, 7.058], [0.77, 1.926, 1.379], [6.693, 4.279, 8.583], [4.549, 4.962, 5.356], [8.144, 2.435, 7.732], [1.812, 2.229, 9.821], [8.58, 10.61, 3.789], [10.331, 6.179, 8.152], [3.252, 10.552, 8.133], [4.957, 9.556, 3.945], [6.19, 1.256, 4.341], [4.026, 0.229, 1.966], [3.063, 3.096, 1.652], [8.296, 9.498, 9.556], [10.509, 9.703, 1.923], [2.922, 0.3, 5.289], [3.762, 8.384, 7.014], [4.275, 5.934, 1.094], [1.882, 10.308, 0.293], [5.285, 4.469, 2.981], [9.018, 1.383, 1.048], [3.174, 2.732, 4.526], [0.234, 8.349, 9.9], [9.929, 5.626, 4.028], [4.159, 6.938, 3.642], [5.821, 2.305, 1.744], [2.504, 8.556, 4.908], [0.464, 2.888, 3.688], [1.994, 5.439, 9.117], [8.332, 7.934, 1.225], [1.119, 1.977, 6.528], [10.35, 0.846, 8.848], [6.68, 4.468, 0.723], [4.383, 5.913, 7.862], [2.124, 6.962, 0.431], [9.207, 0.219, 6.779], [6.747, 10.153, 1.724], [6.406, 7.261, 10.475], [6.231, 8.544, 8.009], [6.649, 1.727, 10.216], [4.394, 2.661, 8.09], [1.647, 6.22, 5.984], [6.211, 0.672, 7.584], [7.695, 6.207, 7.261], [10.623, 7.032, 1.659], [1.909, 0.659, 2.992], [8.416, 3.195, 2.772], [7.309, 9.633, 5.588], [5.55, 9.903, 10.19], [8.685, 3.417, 10.274], [6.109, 3.002, 6.271], [7.234, 4.774, 4.85], [9.896, 8.049, 4.456], [0.216, 0.166, 4.683], [4.029, 1.317, 10.418], [9.144, 8.317, 6.846], [8.942, 5.872, 10.142]], "Ta": [[3.157, 9.864, 3.605], [6.281, 2.332, 8.477], [8.945, 4.029, 4.404], [3.639, 5.972, 9.68]], "Ti": [[3.152, 1.631, 8.846], [2.542, 1.193, 1.044], [2.475, 9.624, 6.553], [5.477, 0.607, 0.867], [9.523, 9.73, 5.237], [7.216, 8.004, 6.703], [1.39, 3.771, 2.152], [4.628, 9.196, 8.661], [7.187, 8.934, 0.162], [9.296, 7.212, 2.81], [4.882, 3.972, 1.16], [7.565, 6.16, 0.623], [1.682, 1.784, 4.797], [10.064, 1.994, 7.243], [2.974, 6.671, 2.168], [6.762, 9.778, 3.646], [1.057, 8.808, 0.912], [7.693, 2.749, 1.046]], "Zr": [[3.498, 6.774, 5.719], [10.401, 2.337, 10.306], [7.362, 1.146, 5.97], [10.232, 0.818, 2.747], [5.111, 3.05, 4.432], [10.379, 6.504, 6.107], [9.943, 9.522, 8.46], [5.973, 5.105, 6.85], [6.107, 6.215, 3.774], [0.388, 6.204, 10.153], [8.803, 4.678, 8.36]]}}, "structure_relaxed_by_dft": {"cubic_cell_side_angstrom": 10.645, "positions_angstrom": {"O": [[4.366, 4.243, 10.064], [0.471, 4.388, 0.667], [1.994, 5.366, 2.863], [3.9, 7.94, 9.539], [9.57, 4.573, 6.255], [10.431, 3.351, 8.427], [2.363, 8.578, 2.33], [7.224, 8.0, 3.557], [9.054, 2.303, 5.345], [5.91, 7.01, 5.692], [7.862, 5.841, 2.514], [0.83, 9.22, 7.015], [0.719, 1.965, 1.427], [6.697, 4.267, 8.57], [4.587, 4.969, 5.303], [8.142, 2.401, 7.725], [1.806, 2.236, 9.861], [8.535, 10.619, 3.873], [10.319, 6.177, 8.135], [3.258, 10.545, 8.129], [4.948, 9.521, 3.908], [6.19, 1.208, 4.335], [4.003, 0.155, 1.917], [3.045, 3.12, 1.629], [8.287, 9.448, 9.546], [10.415, 9.885, 1.966], [2.945, 0.297, 5.288], [3.813, 8.404, 6.976], [4.281, 5.935, 1.093], [1.808, 10.344, 0.314], [5.271, 4.478, 2.949], [8.971, 1.319, 0.959], [3.239, 2.738, 4.538], [0.206, 8.364, 9.933], [9.91, 5.638, 4.026], [4.157, 6.949, 3.619], [5.807, 2.283, 1.772], [2.509, 8.555, 4.907], [0.476, 2.927, 3.724], [1.984, 5.426, 9.095], [8.311, 7.899, 1.237], [1.129, 1.95, 6.51], [10.349, 0.829, 8.82], [6.685, 4.429, 0.732], [4.361, 5.922, 7.829], [2.158, 6.928, 0.405], [9.206, 0.201, 6.754], [6.728, 10.12, 1.741], [6.383, 7.234, 10.495], [6.257, 8.473, 8.027], [6.627, 1.73, 10.214], [4.385, 2.647, 8.092], [1.655, 6.225, 5.982], [6.191, 0.632, 7.594], [7.72, 6.148, 7.188], [10.628, 7.118, 1.692], [2.002, 0.753, 3.019], [8.562, 2.978, 2.783], [7.218, 9.596, 5.615], [5.573, 9.893, 10.17], [8.68, 3.405, 10.262], [6.107, 2.975, 6.274], [7.213, 4.675, 4.786], [9.915, 8.056, 4.441], [0.231, 0.219, 4.632], [4.011, 1.315, 10.407], [9.143, 8.298, 6.833], [8.933, 5.858, 10.125]], "Ta": [[3.138, 9.871, 3.58], [6.27, 2.322, 8.457], [8.959, 4.019, 4.408], [3.615, 5.998, 9.689]], "Ti": [[3.127, 1.632, 8.844], [2.497, 1.19, 1.054], [2.493, 9.625, 6.543], [5.45, 0.59, 0.868], [9.592, 9.738, 5.216], [7.225, 7.984, 6.683], [1.383, 3.802, 2.132], [4.66, 9.196, 8.621], [7.171, 8.906, 0.168], [9.257, 7.205, 2.839], [4.857, 3.967, 1.149], [7.561, 6.121, 0.63], [1.743, 1.803, 4.778], [10.062, 1.996, 7.201], [2.95, 6.692, 2.148], [6.741, 9.748, 3.667], [0.884, 8.899, 1.033], [7.678, 2.702, 0.997]], "Zr": [[3.513, 6.775, 5.705], [10.398, 2.3, 10.276], [7.357, 1.089, 5.984], [10.011, 1.101, 2.831], [5.182, 3.035, 4.398], [10.379, 6.497, 6.099], [9.945, 9.494, 8.455], [5.949, 5.098, 6.852], [6.086, 6.201, 3.764], [0.397, 6.234, 10.135], [8.796, 4.66, 8.354]]}}, "run_times": ["melt and quench on the learned potential PET-MAD-S 1.6 (with VASP's single points, to correct its pressure), 6 runs (98 to 102 atoms): 4,246 to 8,741 s each on 4 vCPUs (AMD EPYC).", "r²SCAN+rVV10 relaxation in VASP, 6 runs (98 to 102 atoms): 536 to 5,317 s each on 16 vCPUs (AMD EPYC, Intel Xeon).", "r²SCAN response to a field in VASP, 4 runs (98 to 101 atoms): 1,567 to 2,897 s each on 16 vCPUs (AMD EPYC).", "r²SCAN+rVV10 force constants in VASP, 4 runs (98 to 101 atoms): 576 to 1,031 s each on 16 vCPUs (AMD EPYC).", "r²SCAN+rVV10 elastic constants in VASP, 6 runs (98 to 102 atoms): 1,124 to 2,695 s each on 16 vCPUs (AMD EPYC).", "HSE06 levels in VASP, 4 runs (98 to 101 atoms): 230 to 385 s each on 16 vCPUs (AMD EPYC, Intel Xeon).", "r²SCAN optical spectrum in VASP, 4 runs (98 to 101 atoms): 812 to 1,403 s each on 16 vCPUs (AMD EPYC)."]}